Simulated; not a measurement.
{"series": "A free film of a compound in the phase antipolar orthorhombic (Pbca) with (010) faces, 2 layers of cations thick, at its crystal's own lattice, bare", "what_changes": "the compound", "about": "These values are gathered from the members' own records, and the series may have further members that aren't given here. A pair of members is compared in the methods that have both. The methods disagree on it if two put it in opposite orders, each by more than any stated margin, and it's otherwise too close to tell if one is within that margin. Signs are counted likewise. A percentage is null where the mean size is within the margin. Agreement between methods doesn't show that they're right.", "quantities": [{"quantity": "the film's energy over the compound's usual crystal, in meV per cation", "methods_and_checks": ["Single points, in VASP unless another code is named, on r²SCAN+rVV10 structures that the learned potential PET-MAD searched, at 0 K with static nuclei. One-shot HSE06 is HSE06's energy and levels on r²SCAN+rVV10's orbitals, without self-consistency. r²SCAN+rVV10's bare surface energies, as means over Wulff shapes, against 17 measured on oxides, nearly all by calorimetry on powders: 28% off on average (our mark is 25%), and 7 are too large in size; the changes between them are 79% off (mark 50%), and 37 of 49 go the right way. This missed our marks. The measurements disagree too: monoclinic ZrO2 has 3.45 J/m² by its heat of solution (Radha et al., 2009), and 1.93 by that of adsorbing water (Drazin and Castro, 2015). r²SCAN+rVV10's shifts of the outer atoms, against 18 from diffraction on TiO2, Al2O3, MgO and ZnO: 64% off on average (our mark is 40%), and 12 are too large in size; 16 of 18 have the right sign. This missed our marks. A search with twice the effort, from another seed, found a lower form, by over 0.02 J/m², in 0 of 40 bare films that keep their phase. The largest gain was 0.00 J/m², or 0% of their mean surface energy. The records give the forms so found, but a film with no such start may have missed as much."], "members": [{"member": "HfO2", "note": "It has left its phase, as it was cut.", "r²SCAN+rVV10": 1368.5, "r²SCAN": 1193.6, "PBEsol": 1099.4, "LDA": 1256.8, "one-shot HSE06": 1069.5, "HSE06": 1067.4}, {"member": "ZrO2", "note": "It has left its phase, as it was cut.", "r²SCAN+rVV10": 1240.9, "r²SCAN": 1076.4, "PBEsol": 979.1, "LDA": 1142.4, "one-shot HSE06": 962.2, "HSE06": 962.2}, {"member": "Hf0.5Zr0.5O2", "note": "It has left its phase, as it was cut.", "r²SCAN+rVV10": 1298.0, "r²SCAN": 1128.3, "PBEsol": 1033.9, "LDA": 1194.7, "one-shot HSE06": 1010.1, "HSE06": 1009.0}], "agreement": {"margin": 3.0, "all methods": {"on_each_member's_sign": {"agree": 3, "disagree": 0}, "on_each_pair's_order": {"agree": 3, "disagree": 0}}, "r²SCAN against r²SCAN+rVV10": {"on_each_member's_sign": {"agree": 3, "disagree": 0}, "on_each_pair's_order": {"agree": 3, "disagree": 0}, "mean_difference": -170.0, "mean_absolute_difference_as_percent_of_the_mean_size": 13.0, "mean_absolute_difference_in_changes_between_members_as_percent_of_their_mean_size": 8.2}, "PBEsol against r²SCAN+rVV10": {"on_each_member's_sign": {"agree": 3, "disagree": 0}, "on_each_pair's_order": {"agree": 3, "disagree": 0}, "mean_difference": -265.0, "mean_absolute_difference_as_percent_of_the_mean_size": 20.3, "mean_absolute_difference_in_changes_between_members_as_percent_of_their_mean_size": 5.7}, "LDA against r²SCAN+rVV10": {"on_each_member's_sign": {"agree": 3, "disagree": 0}, "on_each_pair's_order": {"agree": 3, "disagree": 0}, "mean_difference": -104.0, "mean_absolute_difference_as_percent_of_the_mean_size": 8.0, "mean_absolute_difference_in_changes_between_members_as_percent_of_their_mean_size": 10.3}, "one-shot HSE06 against r²SCAN+rVV10": {"on_each_member's_sign": {"agree": 3, "disagree": 0}, "on_each_pair's_order": {"agree": 3, "disagree": 0}, "mean_difference": -289.0, "mean_absolute_difference_as_percent_of_the_mean_size": 22.2, "mean_absolute_difference_in_changes_between_members_as_percent_of_their_mean_size": 15.9}, "HSE06 against r²SCAN+rVV10": {"on_each_member's_sign": {"agree": 3, "disagree": 0}, "on_each_pair's_order": {"agree": 3, "disagree": 0}, "mean_difference": -290.0, "mean_absolute_difference_as_percent_of_the_mean_size": 22.2, "mean_absolute_difference_in_changes_between_members_as_percent_of_their_mean_size": 17.6}}}, {"quantity": "the film's gap, in eV", "methods_and_checks": ["Single points, in VASP unless another code is named, on r²SCAN+rVV10 structures that the learned potential PET-MAD searched, at 0 K with static nuclei. One-shot HSE06 is HSE06's energy and levels on r²SCAN+rVV10's orbitals, without self-consistency. The crystals' ionisation energies in HSE06, one-shot or self-consistent, against 9 from photoemission on oxides and GaN: 7% off on average (our mark is 10%), and 3 are too large in size; the changes between them are 71% off (mark 50%), and 24 of 27 go the right way. This missed our marks. A search with twice the effort, from another seed, found a lower form, by over 0.02 J/m², in 0 of 40 bare films that keep their phase. The largest gain was 0.00 J/m², or 0% of their mean surface energy. The records give the forms so found, but a film with no such start may have missed as much. One-shot gaps are wider than self-consistent ones by 10% in TiO2, 32% in CeO2, and within 5% of them in our other compounds that had both."], "members": [{"member": "HfO2", "note": "It has left its phase, as it was cut.", "r²SCAN+rVV10": 4.51, "one-shot HSE06": 5.7, "HSE06": 5.59}, {"member": "ZrO2", "note": "It has left its phase, as it was cut.", "r²SCAN+rVV10": 4.18, "one-shot HSE06": 5.34, "HSE06": 5.25}, {"member": "Hf0.5Zr0.5O2", "note": "It has left its phase, as it was cut.", "r²SCAN+rVV10": 4.26, "one-shot HSE06": 5.43, "HSE06": 5.33}], "agreement": {"margin": 0.05, "all methods": {"on_each_member's_sign": {"agree": 3, "disagree": 0}, "on_each_pair's_order": {"agree": 3, "disagree": 0}}, "one-shot HSE06 against r²SCAN+rVV10": {"on_each_member's_sign": {"agree": 3, "disagree": 0}, "on_each_pair's_order": {"agree": 3, "disagree": 0}, "mean_difference": 1.17, "mean_absolute_difference_as_percent_of_the_mean_size": 27.2, "mean_absolute_difference_in_changes_between_members_as_percent_of_their_mean_size": 9.1}, "HSE06 against r²SCAN+rVV10": {"on_each_member's_sign": {"agree": 3, "disagree": 0}, "on_each_pair's_order": {"agree": 3, "disagree": 0}, "mean_difference": 1.07, "mean_absolute_difference_as_percent_of_the_mean_size": 24.9, "mean_absolute_difference_in_changes_between_members_as_percent_of_their_mean_size": 3.0}}}]}